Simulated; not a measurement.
{"formula": "V2PtN", "space_group": "P6_3/mmc", "property": "orbital make-up of the electronic states", "method": {"name": "r²SCAN, with Löwdin's projections of the states", "program": "our DFT code", "known_error": "In our tests on 61 crystals, our DFT code and VASP agreed within 0.05 eV on a centre and 1 point on a share nine times in ten, but another choice of orbitals often changes a share by 10 to 60% of itself, and typically moves a centre by 0.1 eV, or by 0.3 for an early metal's d and 0.7 for a metal's p."}, "notes": ["Our DFT code projects the states on free atoms' orbitals, made orthogonal by Löwdin's method, and our own script averages over energy, so counts and shares are approximate.", "A shell's centre is the mean energy of the middle 80% of its filled states, over all its element's atoms, and its marks are the means around their 10% and 90% points. Its count includes its share of the bonds, so a formally empty shell has one too.", "What a shell has below the lowest energy that is counted, as in the 2s bands of N, O and F, is left out, so its count can be short.", "Energies are from the Fermi level, and states are counted down to −12 eV. A shell may have gaps between its marks, so its centre is a mean and needn't be a level. Weight in a distant band can pull a mark far out, and the centre too.", "Densities of states are of both spins, and are converged to about 5%, except beside narrow peaks and in dips. Those at the Fermi level are averaged over about 0.1 eV, so beside a steep edge they take in its tail.", "The rest of the states lies in shells that aren't named, such as most elements' outer s, or in no orbital, as between the atoms. Most metals' empty p shells aren't projected on, so their neighbours' counts and shares take in part of that weight.", "These states are calculated without spin–orbit coupling, which would split Pt 5d."], "caution": "The crystal's structure or ground state is in some doubt; see the notes after the results.", "values": {"filled_shells": {"V 3d": {"electrons_per_atom": 3.7, "centre_eV": -2.85, "lower_mark_eV": -6.9, "upper_mark_eV": -0.5}, "Pt 5d": {"electrons_per_atom": 8.9, "centre_eV": -3.92, "lower_mark_eV": -5.7, "upper_mark_eV": -1.5}, "N 2p": {"electrons_per_atom": 4.1, "centre_eV": -6.8, "lower_mark_eV": -8.1, "upper_mark_eV": -5.1}}, "states_at_the_fermi_level_per_eV_per_atom": 0.64, "mean_states_per_eV_per_atom_in_ranges_from_the_fermi_level": {"−1.5 to 0 eV": 0.73, "−0.3 to 0 eV": 0.59, "0 to 0.3 eV": 0.65, "0 to 1.5 eV": 1.17}, "shares_at_the_fermi_level_percent": {"V 3d": 69, "Pt 5d": 22, "N 2p": 3, "the rest": 6}, "states_at_the_fermi_level_per_eV_per_atom_of_its_element": {"V 3d": 0.89, "Pt 5d": 0.56, "N 2p": 0.069}}, "structure": {"cell": {"a": 2.883, "c": 12.875}, "sites": [["V", "4f", "1/3", "2/3", 0.583], ["Pt", "2c", "1/3", "2/3", 0.25], ["N", "2a", 0, 0, 0]], "relaxed_in": "r²SCAN", "starting_structure": "a calculated one, made by putting other elements into a structure from the Materials Project or the Crystallography Open Database and relaxing it with the learned potential PET-OMat"}, "ground_state": {"method": "r²SCAN", "program": "our DFT code", "energy_above_hull_meV_per_atom": 71, "magnetic_order": "antiferromagnetic", "kind_of_order_is_decided_in_this_method": false}, "notes_on_the_results": {"notes": ["Within 1.5 eV of the Fermi level the density of states, per eV and atom and averaged over about 0.1 eV, is highest (1.87) at +1.00 eV. Within 1.5 eV of the Fermi level it is lowest (0.46) at the lower end of that range.", "The remaining notes are on the crystal's structure and ground state.", "The magnetic order is undecided, since the lowest states are too close to rank with confidence. DFT often gives a metal weak moments that the real one lacks, so this one's may not be real."]}, "run_times": {"this_property": ["Our DFT code, r²SCAN single point with density of states (8 atoms, 588 k-points, 3,380-point k-mesh for the density of states, spin-polarised): 41 s on 16 vCPUs (AMD EPYC)."]}}